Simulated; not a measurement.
{"material": "amorphous Hf₄₆Zr₃₄Mg₁₂Sr₈ oxynitride with 6% N", "nominal_atomic_percent": {"Hf": 16.74, "Mg": 4.37, "N": 3.82, "O": 59.79, "Sr": 2.91, "Zr": 12.37}, "how_its_cells_were_made": "The learned potential PET-MAD-S 1.6 cooled 6 melts of about 102 atoms (starting temperature 4400 to 4500 K) at 97 to 300 K/ps, with its pressure corrected to DFT's, to 45% of their starting temperature, and then to 300 K in a few ps. VASP, in r²SCAN+rVV10 without spin, then relaxed each glass's atoms and volume at 0 K. Springs kept the hot anions from pairing. So fast a quench leaves more disorder than a real glass has, and the composition may really crystallise or unmix.", "cell": "Number 6 of 6. One cell's values scatter about the glass's.", "atoms_in_the_cell": {"Hf": 17, "Mg": 4, "N": 4, "O": 61, "Sr": 3, "Zr": 13}, "structure": {"method": "A learned potential's quench, last relaxed in r²SCAN+rVV10 by our DFT code.", "cubic_cell_side_angstrom": 10.813, "positions_angstrom": {"Hf": [[2.42, 3.21, 4.26], [8.98, 8.38, 10.3], [4.26, 10.33, 4.38], [6.55, 3.07, 0.77], [9.85, 0.9, 6.88], [1.41, 10.23, 9.67], [0.32, 6.39, 4.82], [2.3, 0.77, 6.79], [3.76, 6.61, 3.68], [2.52, 8.22, 6.5], [7.0, 4.54, 3.53], [7.14, 10.3, 7.26], [3.76, 2.86, 9.12], [9.19, 5.05, 10.45], [9.42, 8.83, 5.28], [7.44, 2.34, 8.46], [0.04, 6.99, 8.13]], "Mg": [[3.81, 4.16, 1.41], [9.26, 7.18, 2.69], [0.87, 3.18, 10.06], [8.59, 5.17, 6.11]], "N": [[1.66, 2.29, 2.65], [8.14, 3.68, 1.99], [0.42, 8.07, 6.4], [5.58, 5.93, 4.61]], "O": [[10.78, 8.19, 3.76], [4.03, 1.48, 7.59], [0.81, 1.92, 5.94], [6.25, 0.66, 8.71], [2.68, 3.34, 10.81], [2.46, 7.63, 2.41], [3.01, 4.81, 3.08], [0.65, 0.31, 7.94], [5.63, 7.15, 9.73], [5.74, 2.92, 9.71], [6.18, 3.4, 7.13], [5.06, 7.7, 2.33], [7.34, 8.1, 0.68], [2.39, 6.65, 5.18], [8.41, 3.01, 10.16], [8.22, 8.93, 3.36], [3.13, 8.62, 10.12], [2.4, 10.0, 5.45], [4.62, 2.29, 1.4], [3.85, 5.97, 0.41], [9.13, 9.82, 7.04], [4.52, 6.98, 7.32], [8.91, 6.71, 8.96], [4.36, 8.38, 4.81], [9.7, 6.76, 0.67], [10.57, 3.96, 0.74], [0.46, 1.22, 10.47], [7.03, 5.76, 7.11], [7.38, 6.45, 2.71], [0.09, 8.65, 9.53], [7.23, 8.52, 5.99], [5.41, 9.22, 7.76], [8.99, 6.79, 4.97], [3.15, 0.83, 9.95], [5.99, 10.02, 3.24], [6.12, 2.78, 4.15], [7.25, 1.12, 1.1], [3.44, 1.41, 4.95], [8.83, 0.87, 8.85], [10.62, 5.57, 3.02], [3.43, 10.6, 2.58], [2.03, 6.99, 8.21], [9.48, 3.02, 7.39], [3.96, 4.74, 8.46], [5.64, 4.63, 1.88], [3.9, 3.77, 5.71], [7.73, 1.33, 6.51], [2.79, 9.86, 8.0], [7.19, 5.16, 10.67], [9.83, 0.06, 4.94], [0.96, 4.3, 5.06], [0.13, 4.94, 9.15], [8.7, 3.97, 4.53], [1.83, 2.86, 8.25], [10.43, 5.59, 6.68], [7.66, 9.0, 8.91], [9.8, 1.49, 2.26], [5.19, 9.92, 0.34], [1.75, 10.17, 0.89], [5.69, 0.13, 5.68], [9.0, 10.09, 0.59]], "Sr": [[0.66, 10.56, 3.18], [7.88, 1.1, 3.86], [1.24, 5.97, 1.16]], "Zr": [[5.3, 2.14, 5.84], [5.1, 5.18, 6.55], [3.44, 8.94, 1.3], [6.54, 7.89, 4.09], [0.47, 3.75, 7.05], [2.81, 1.4, 1.25], [6.06, 6.45, 0.88], [3.73, 6.6, 9.29], [6.91, 9.94, 1.44], [9.98, 3.55, 2.75], [6.63, 7.49, 8.01], [4.61, 10.33, 9.19], [9.34, 1.26, 0.26]]}}, "density": {"method": "The volume that VASP's r²SCAN+rVV10 gave after the learned potential's quench.", "known_error": "It was 4% from the measured density (root mean square) in 45 oxide glasses and dense films.", "g_per_cm3": 7.37}, "thermal_conductivity": {"method": "Calculated by the harmonic theory of Allen and Feldman, in r²SCAN+rVV10 without spin, by our plane-wave PAW DFT code. That relaxed the cell's atoms again at its volume, to 0.003 eV/Å, and found its force constants by perturbation theory, at 500 eV and Γ. They were interpolated to 4×4×4 wavevectors, with the long-ranged forces of the Born charges. A mode's diffusivity sums its couplings to the others by the heat flux, and we gave that sum's delta function a Gaussian's standard deviation of 1.1 meV, which is four spacings of the lower half of the modes. The modes have Bose–Einstein statistics, and the structure is frozen at every temperature. Anharmonicity, the long free paths of sound waves, any electrons' heat and a film's interfaces are left out.", "known_error": "It usually reads low, and it failed its check on films. For about 55 bulk oxide glasses at room temperature, it gave a median 0.8 of the measured value, and 0.65 to 1.1 for eight in ten. About a quarter of those were measured as diffusivities, which we multiplied by our own heat capacities. For 19 oxide and nitride films the median was 0.8 too, but that range was 0.5 to 1.6, and it predicted the changes between one laboratory's films no better than assuming none. In–Zn and In–Ga–Zn oxides read 0.45 to 0.75, and no oxide of Hf or Zr could be checked. Other temperatures are nearly unchecked, and the cold values can be much lower still, as Si₃N₄'s was at 100 K.", "at_300_k_w_per_m_k": 0.904, "along_x_y_and_z_at_300_k_w_per_m_k": [0.888, 0.953, 0.872], "by_temperature_w_per_m_k": {"100 K": 0.428, "150 K": 0.608, "200 K": 0.742, "250 K": 0.837, "300 K": 0.904, "400 K": 0.986, "500 K": 1.03, "600 K": 1.06}}, "dielectric_response": {"method": "Perturbation theory in r²SCAN+rVV10 by our DFT code, on a shifted 2×2×2 mesh, with the ions' part from the harmonic modes at Γ. One soft mode can dominate that part in a cell.", "known_error": "These weren't themselves checked against measurements. In 356 oxide cells both constants were a median 2% above those of a method in VASP, whose static constant erred by about 25% against measured oxides. That one was 1.6 to 1.8 times too high for five of nine films with much La or Zr, and only 0.4 to 0.6 of the four highest measured constants, those of Nb₂O₅, SrTa₂O₆, LaLuO₃ and a bismuth borate.", "electronic_dielectric_constant": 4.59, "static_dielectric_constant": 26.9, "mean_born_charges_e": {"Hf": 4.98, "Mg": 2.12, "N": -3.19, "O": -2.52, "Sr": 2.66, "Zr": 5.02}}, "notes_on_the_results": {"remarks": ["1 of the 6 melts showed Bragg peaks at first, and ended amorphous only when cooled again, faster."]}, "run_times": ["r²SCAN+rVV10 relaxation, perturbation theory with a field and Allen–Feldman sums in our DFT code (102 atoms): 832 s on 16 vCPUs (AMD EPYC)."]}